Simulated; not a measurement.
{"formula": "Ba2CmO4", "space_group": "Pbam", "property": "band gap", "method": {"name": "HSE06, without phonons or spin–orbit coupling", "program": "dft", "known_error": "We have no test on such magnets, and in our tests on four magnetic dioxides of actinides HSE06 missed the measured gap by 0.3 eV on average."}, "notes": ["Whether the gap is direct is judged in the zone of the magnetic cell, which is twice as large as the crystal's primitive cell and folds its bands.", "HSE06 with spin–orbit coupling isn't set up here for magnets.", "The remaining notes are on the crystal's structure and ground state.", "Nearly all the compounds of Cm from which the hull is built are copies of like elements' compounds, so a missing competing phase is likelier than usual.", "A partly filled 5f shell has several states in r²SCAN, and a calculation can end in one that is up to 0.1 eV per atom above the lowest, with another gap and another ranking of the magnetic orders.", "The ground state's moments on curium are the spins alone, without the orbital moments that spin–orbit coupling brings. The real moments on curium, and their order, may be quite different, or they may vanish.", "r²SCAN puts the filled 5f levels of curium too high and the empty ones too low, so the real gap may be much wider than r²SCAN's, as it was by 1.5 to 2 eV in our tests of three dioxides.", "r²SCAN can choose the wrong magnetic order, or give one to a crystal that really has none."], "values": {"band_gap_eV": 1.76, "gap_type": "indirect", "least_direct_gap_eV": 1.88, "band_gap_with_spin_orbit_eV": null}, "structure": {"cell": {"a": 6.491, "b": 10.661, "c": 3.711}, "sites": [["Ba", "4g", 0.0654, 0.3247, 0], ["Cm", "2b", 0, 0, 0.5], ["O", "4g", 0.2191, 0.0472, 0], ["O", "4h", 0.1291, 0.8193, 0.5]], "relaxed_in": "r²SCAN", "starting_structure": "a guess, made by putting other elements into another crystal's structure, with its cell estimated from like compounds, by learned potentials and a fit to DFT's volumes"}, "ground_state": {"method": "r²SCAN", "program": "dft", "energy_above_hull_meV_per_atom": 20, "band_gap_eV": 0.57, "band_gap_with_spin_orbit_eV": 0.69, "magnetic_order": "antiferromagnetic"}, "run_times": {"this_property": ["HSE06 single point with band energies (28 atoms, 18 k-points, bands at 7 k-points, spin-polarised): 15 min on 16 vCPUs (Intel Xeon).", "HSE06 single point with band energies (28 atoms, 18 k-points, bands at 7 k-points, spin-polarised): 8.0 min on 32 vCPUs (Intel Xeon).", "PBEsol+U single point, 2 runs (28 atoms, 8 k-points, spin-polarised): 12 s each on 4 vCPUs (AMD EPYC).", "PBEsol+U search for the lowest filling of the orbitals (28 atoms, 8 k-points, spin-polarised, light settings): 10 s on 4 vCPUs (AMD EPYC).", "Together these used 8.3 vCPU-hours."]}}